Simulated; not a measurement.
{"formula": "C14H11LiO4", "space_group": "P-1", "property": "point defect", "of": {"defect": "O vacancy", "site": ["O", "2i", 0.3388, 0.6643, 0.9958]}, "method": {"name": "HSE06 supercell at one k-point, with the atoms held where r²SCAN+rVV10 left them after a search in PBEsol, and corrected for its size", "program": "VASP 6.6.1, with our DFT code for the band gap and the permittivities, and pydefect 0.10.1 for the correction", "known_error": "Seven anion vacancies' levels were 0.5 eV from measured ones on average."}, "notes": ["Only the nearest neighbours are listed, so longer bonds may be left out.", "The remaining notes are on the crystal's structure and ground state.", "The gap in r²SCAN+rVV10 is typically 20 to 30% too narrow, by our tests."], "caution": "Some of these results are doubtful; see the notes after them.", "structure": {"cell": {"a": 5.359, "b": 8.265, "c": 13.14, "alpha": 95.68, "beta": 94.6, "gamma": 95.04}, "sites": [["Li", "2i", 0.2034, 0.0586, 0.0614], ["H", "2i", 0.0467, 0.1635, 0.6307], ["H", "2i", 0.0278, 0.444, 0.9216], ["H", "2i", 0.079, 0.2206, 0.2246], ["H", "2i", 0.1387, 0.3697, 0.3989], ["H", "2i", 0.1622, 0.7743, 0.2094], ["H", "2i", 0.185, 0.6673, 0.4798], ["H", "2i", 0.3712, -0.0054, 0.2929], ["H", "2i", 0.3631, 0.4583, 0.2624], ["H", "2i", 0.4161, 0.7665, 0.0404], ["H", "2i", 0.444, 0.3235, 0.6035], ["H", "2i", 0.4291, 0.1423, 0.4672], ["C", "2i", 0.0118, 0.2948, 0.7778], ["C", "2i", 0.0292, 0.7131, 0.6241], ["C", "2i", 0.0615, 0.7977, 0.7218], ["C", "2i", 0.1288, 0.2608, 0.6884], ["C", "2i", 0.1194, 0.4173, 0.8523], ["C", "2i", 0.2119, 0.7338, 0.5559], ["C", "2i", 0.278, 0.9035, 0.7519], ["C", "2i", 0.3164, 0.9948, 0.857], ["C", "2i", 0.3533, 0.3498, 0.6732], ["C", "2i", 0.3451, 0.5057, 0.8374], ["C", "2i", 0.4277, 0.8398, 0.5855], ["C", "2i", 0.4618, 0.4717, 0.7476], ["C", "2i", 0.461, 0.9234, 0.6832], ["C", "2i", 0.4616, 0.6394, 0.9138], ["O", "2i", 0.1379, 0.9928, 0.9135], ["O", "2i", 0.3388, 0.6643, 0.9958], ["O", "2i", 0.344, 0.2774, 0.0992], ["O", "2i", 0.4673, 0.931, 0.115]], "relaxed_in": "r²SCAN+rVV10", "starting_structure": "a measured one from the Crystallography Open Database"}, "values": {"host_band_gap_eV": 4.44, "stable_charges": null, "transition_levels": [{"charges": "+2/0", "above_valence_band_eV": null, "below_conduction_band_eV": null}]}, "ground_state": {"method": "r²SCAN+rVV10", "program": "our DFT code", "energy_above_hull_meV_per_atom": 153, "magnetic_order": "none"}, "notes_on_the_results": {"notes": ["Charges from +2 to −2 were calculated, in a supercell of 120 atoms whose images lie 9.4 Å apart. There, at one mean-value k-point, away from Γ, VASP relaxed eleven defect structures with PBEsol, and then, with r²SCAN+rVV10, the best at each charge that the defect held. A relaxation stops, often at its first step in the second functional, once it is predicted to gain under 4 meV more in the first or 8 meV in the second, and that gain is counted. One that runs out of steps may have up to 50 meV left. The size correction (after Kumagai and Oba) uses a static permittivity of 2.6 to 4.2 by axis. Of two sites it is on the one that is lowest at a charge of 0, by 1.64 eV in PBEsol. Its other charges were started only there, and on another site its levels may differ. Of the four sites that O has, only three were calculated.", "VASP then ran HSE06 on four of the defect's structures and on the perfect cell, with the atoms held. Those are the states that were stable in r²SCAN or might become so, and the hybrid hasn't tested any other charge. The valence-band top is the perfect cell's highest level, moved by r²SCAN's step from its k-point to the true top, and the gap of 4.4 eV is HSE06's by our DFT code.", "The study in r²SCAN has these doubts. At a charge of +2, but for the move of the valence-band top to HSE06's, holes are bound hardly more deeply than in the perfect crystal, if at all, and may lie on the host. So that charge isn't counted. Whether a charge more positive than 0 is stable isn't known, since that turns on an energy that this method can't give. The hybrid ran only on its structures, so a level beside a charge of +2 isn't settled here either.", "As the Fermi level rises through the gap, the defect's charge seems to go from +2 to 0. (+2/0) isn't settled, and came out 0.42 eV above the valence-band top and 4.02 eV below the conduction-band bottom. It takes more than one electron at once (negative U), and there the charge +1 lies 0.73 eV higher. No negative state was found to be stable in the gap (though the crossing (0/−1) lies only 0.03 eV inside the conduction band).", "Counting from the valence-band top, the study from r²SCAN+rVV10's energies, in the same gap, has (+2/0) at 0.39 eV. Not all of that study's levels are settled.", "At a charge of 0, one H atom nearby moves 1.0 Å, into the empty site, and then has 1 C at 1.10 Å. At a charge of +2, its nearest H (at first 1.01 Å away) moves about 0.9 Å outwards.", "At a charge of +2, HSE06 leaves a force of 1.2 eV/Å, net of any in the perfect cell, on an atom, so that state might gain up to some tenths of an eV by relaxing.", "It didn't settle on every site, so a lower one may have been missed.", "HSE06 often makes so wide a gap too narrow, by a few tenths of an eV or, in the widest, by over 2 eV, so levels may lie further from one edge or both than is given, and one just inside the true gap may be missed.", "The remaining notes are on the crystal's structure and ground state.", "Its volume ends 5% smaller than in the measured structure from which it began. The calculation leaves out thermal and zero-point expansion."]}, "run_times": {"this_property": ["Our DFT code, r²SCAN single point, 2 runs (60 atoms): 10 s (18 k-points) and 20 s (80 k-points) on 16 vCPUs (AMD EPYC).", "Our DFT code, r²SCAN single point with band energies, 3 runs (60 atoms, 18 k-points): from 10 s (bands at 15 k-points) to 23 s (bands at 88 k-points) on 16 vCPUs (AMD EPYC), summing to 52 s.", "Our DFT code, HSE06 single point with band energies (60 atoms, 12 k-points, bands at 2 k-points): 2.4 min on 16 vCPUs (AMD EPYC).", "Our DFT code, r²SCAN single point with band energies (60 atoms, 36 k-points, bands at 4 k-points): 9 s on 16 vCPUs (AMD EPYC).", "Our DFT code, r²SCAN DFPT Γ-point phonons, permittivity and Born charges with their ground state (60 atoms, 18 k-points, further k-points of its own for the field's response): 89 s on 16 vCPUs (AMD EPYC).", "pydefect, finite-size charge corrections, 15 runs: 2 to 3 s each on 4 vCPUs (AMD EPYC), summing to 38 s.", "Its runs, timed or not, include those on the perfect crystal, and the semilocal search for the defect's structures."]}}